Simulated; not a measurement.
{"step": "Nb(CH3)3Cl2* + SiI3* → Nb(CH3)3Cl* + SiClI3*", "face": "NbSi₂(10-12)", "about": "Part of a network of reactions for the thermal atomic layer deposition of NbSi2 on itself. The slab was cut from the crystal at rev-vdW-DF2's lattice (a = 4.810, c = 6.607 Å), and is 7.6 Å thick, with its lowest 52% of atoms held and Si outermost. In rev-vdW-DF2 it had the lowest surface energy, by only 1 to 3%, of 24 endings of 6 low-index faces that aren't polar, each in its smallest cell, at chemical potentials midway between those of the film's equilibria with its two neighbouring solids. In rev-vdW-DF2's tests of this slab with Cl, CO and an adatom, a finer k-mesh than the energies' moved an energy of adsorption by up to 0.006 eV (0.5%), a wider cell (where the site was the same) by 0.01 eV (1.0%), and more held layers by 0.03 eV (2.5%), where the percentages are of those energies' mean size.", "method": "Plane-wave PAW DFT in our DFT code. rev-vdW-DF2 made the structures and vibrations, from starts that learned potentials proposed, and r²SCAN+rVV10, optB88-vdW and RPBE are single points on those structures. optB88-vdW is close kin to rev-vdW-DF2, so their agreement shows little, and RPBE has no dispersion, so it binds large fragments too weakly. A star marks what is adsorbed. Each fragment is alone in its cell on a clean face, where a film that grows is crowded and rough. Energies are electronic, with no zero-point energy unless they say so. The slab is Nb36Si80, with its lowest 60 atoms held, in a cell of 2.05 nm² by 25 Å, with a dipole correction. Its k-mesh is 2×2 shifted for structures and 2×2 shifted for energies, which are extrapolated from a Gaussian smearing of 0.2 eV. Each energy had a search for lower electronic states. rev-vdW-DF2's also tested for a magnet, and the other methods have spin only where it found one. Wavenumbers are with the slab held still, so by the reduced mass the stretch of a bond to one of its atoms is too low, by up to about half where that atom is much the lighter. Reactants and products are each at their lowest found, and apart, from runs that aren't among those timed here. For a metal complex that any cycle doses, a whole silane, H2, O2, O3 and N2O, that is only among the forms in which it lands from the gas. Atoms count as bonded within 1.22 times the sum of their covalent radii plus 0.1 Å, and hollows of different stacking aren't told apart.", "search": "The learned potential PET-MAD began 36 scans and 80 guesses with the bonds half made, and refined the lowest, which it also tried at 24 other places. Another learned potential climbed from 32 copies of the lowest tops. DFT tried 1 of the lowest paths, and a lower one may exist. Moves between sites and conformers are taken to be faster than the step. One calculator jumped between all these structures, which is the likely cause of any warning on its trajectory's energy.", "known_errors": ["Against 15 barriers of small molecules on Ru, Rh, Ir and NiAl, derived from measurements (three are those of functionals that match molecular beams, one of them RPBE), the mean absolute error was 0.41 eV (46% of the mean size) in rev-vdW-DF2, 0.50 (55%) in r²SCAN+rVV10, 0.35 (39%) in optB88-vdW and 0.16 (18%) in RPBE. On average rev-vdW-DF2 put the 7 from the gas 0.56 eV (77%) too low, the 5 splittings on the surface 0.29 eV (31%) too low and the 3 recombinations 0.28 eV (22%) too high. In rev-vdW-DF2, 29 differences between them of over 0.2 eV (0.87 on average) were 58% off, and 86% had the right sign. So rev-vdW-DF2 missed our pass mark (0.2 eV and 25%, with differences under 50% off and 85% right in sign). RPBE met it. Trends between faces are barely tested. No measured case had a halogen, a precursor or a large ligand, or was on Mo or a silicide.", "In all 26 whole reactions that were checked against tabulated enthalpies (of metal halides, carbonyls and RuO₄), all four methods put the way from the gaseous precursor to the film too far uphill, by a mean 1.6 to 1.9 eV a molecule (47% to 57% of the mean size). Their spread doesn't show this error, and how it's shared among the steps is unknown.", "A random 162 steps were searched again on PET-MAD alone, about three times as hard and from another seed. In rev-vdW-DF2 its top was over 0.1 eV lower (about 14% of a typical barrier) in 24, and that much higher in 11. Only 10 of the lower ones were converged saddles that lead to the products, and those were at most 0.5 eV lower.", "As a test of the program alone, VASP made r²SCAN+rVV10 single points on the same structures for 1099 steps of smaller fragments without spin. Its barriers differed from our DFT code's by a mean 0.004 eV (0.6% of their mean size), and by at most 0.03."], "outcome": "On the lowest proposed path DFT couldn't converge this step's saddle, so the barrier is only an estimate, which may be too high or too low. The top is no stationary point: DFT relaxed it with its reacting coordinates held where PET-MAD's path was highest, and with springs on any other bond within the adsorbate that was about to part. ", "reaction_energy_eV": {"rev-vdW-DF2": 0.83, "r²SCAN+rVV10": 0.63, "optB88-vdW": 0.89, "RPBE": 0.2, "range": "0.69 eV, 108% of their mean size (0.26 eV without RPBE)", "signs": "agree"}, "in_rev-vdW-DF2": {"apart": {"Nb(CH3)3Cl2*": "Nb to 3 Nb and 3 Si; C to 1 Si; C to 1 Nb; H to 1 Nb; Cl to 1 Nb (×2)", "SiI3*": "I to 1 Nb and 1 Si; Si to 1 Nb", "Nb(CH3)3Cl*": "Nb to 2 Nb and 5 Si; C to 1 Nb and 1 Si; H to 1 Nb (×2); C to 1 Nb; Cl to 1 Si", "SiClI3*": "I to 1 Nb and 1 Si"}, "at_the_top": {"bonds_to_the_slab_Å": {"Nb1–Si(s)": [2.76, 2.79], "Nb1–Nb(s)": [3.24], "Cl14–Nb(s)": [2.63, 2.69], "Cl15–Nb(s)": [2.61], "Si17–Si(s)": [2.46], "I18–Nb(s)": [2.95], "I18–Si(s)": [3.05], "I19–Si(s)": [2.93], "I19–Nb(s)": [3.02]}, "own_bonds_Å": {"Nb1–C2": 2.15, "Nb1–C6": 2.16, "Nb1–C10": 2.21, "Nb1–Cl14": 2.91, "I16–Si17": 2.52, "Si17–I18": 2.7, "Si17–I19": 2.71}, "bader_charge_e": -1.01, "bader_charges_e": {"Nb1": 1.68, "C2": -0.45, "C6": -0.41, "C10": -0.41, "Cl14": -0.62, "Cl15": -0.64, "I16": -0.37, "Si17": 0.76, "I18": -0.34, "I19": -0.31}, "work_function_eV": {"clean": 4.98, "with_it": 4.63}, "d_band_centre_of_the_bonded_atoms_when_clean_eV": 0.63, "largest_move_of_a_slab_atom_Å": 0.23}}, "notes": ["SiClI3* is taken as it lands from the gas, with no full bond from its Si to the slab. A form with one may be much lower, and may be the one in which it lands on another face.", "Whatever has over nine atoms other than H is in a wider cell than the rest. Each energy is taken against its own cell's clean slab."], "run_times": ["a search for a fragment's poses with the learned potential PET-MAD (131 atoms): 1,945 s on 16 vCPUs (Intel Xeon).", "a search for a step's saddles with the learned potential PET-MAD (135 atoms): 4,296 s on 16 vCPUs (AMD EPYC).", "rev-vdW-DF2 search for a saddle and its ends in our DFT code, with the learned potential PET-MAD choosing the steps, 2 runs (135 atoms): 1,212 to 1,317 s each on 16 vCPUs (AMD EPYC, Intel Xeon).", "rev-vdW-DF2 relaxation of a slab in our DFT code (116 atoms): 73 s on 16 vCPUs (AMD EPYC).", "rev-vdW-DF2 single point on a slab in our DFT code, with a search for lower electronic states, 3 runs (116 to 135 atoms): 48 to 351 s each on 16 vCPUs (AMD EPYC).", "r²SCAN+rVV10 single point on a slab in our DFT code, with a search for lower electronic states, 2 runs (116 to 135 atoms): 156 to 157 s each on 16 vCPUs (AMD EPYC).", "optB88-vdW single point on a slab in our DFT code, with a search for lower electronic states, 2 runs (116 to 135 atoms): 54 to 63 s each on 16 vCPUs (AMD EPYC).", "RPBE single point on a slab in our DFT code, with a search for lower electronic states, 2 runs (116 to 135 atoms): 42 to 152 s each on 16 vCPUs (AMD EPYC, Intel Xeon).", "searches for saddles and their ends with a learned potential, and not DFT (135 atoms): 12 s on one shared H100.", "rev-vdW-DF2 force constants of an adsorbate by finite differences in our DFT code, 4 runs (135 atoms): 634 to 1,238 s each on 16 vCPUs (AMD EPYC, Intel Xeon)."]}